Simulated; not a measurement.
{"formula": "TbSb2", "space_group": "Cmce", "property": "Bader charges", "method": {"name": "r²SCAN+rVV10, with Bader's analysis of the density", "program": "our DFT code", "known_error": "In our tests on ten compounds of lanthanides with 4f in the core, our DFT code's charge on the lanthanide was 0.03 to 0.08 e higher than VASP's, and no other element's differed by more."}, "notes": ["Sites are numbered by element in the order of the structure's list, and are given only where an element's atoms differ by 0.05 e or more.", "A Bader charge is not an oxidation state: in a salt it's usually smaller, and in an alloy it also counts how the atoms share the space.", "Our own script averages the atoms' charges, and gives any maximum of the density on a bond between two like atoms of a non-metal or metalloid to those atoms.", "Electrons between the atoms, as in an electride, count as an atom's unless the density has a maximum there.", "The values leave out spin–orbit coupling.", "The remaining notes are on the crystal's structure and ground state.", "Tb is calculated as trivalent, with its 4f electrons held in the core, so their moment and levels are left out. Its PAW file is pslibrary's, regenerated with an added f projector that was set by agreement with VASP.", "The ground state's values with spin–orbit coupling are our DFT code's without it, plus the changes that VASP finds in r²SCAN, since our DFT code can't add it with our PAW files that hold 4f electrons in the core."], "structure": {"cell": {"a": 6.14, "b": 5.994, "c": 17.933}, "sites": [["Tb", "8f", 0, 0.1458, 0.1107], ["Sb", "8e", 0.25, 0.3775, 0.25], ["Sb", "8f", 0, 0.1408, 0.4368]], "relaxed_in": "r²SCAN+rVV10", "starting_structure": "a calculated one from the Materials Project"}, "values": {"mean_charges_e": {"Tb": 1.56, "Sb": -0.78}, "charges_of_unlike_sites_e": {"Sb1": -0.54, "Sb2": -1.02}, "mean_basin_volumes_Å3": {"Tb": 18.4, "Sb": 32.0}}, "ground_state": {"method": "r²SCAN+rVV10", "program": "our DFT code", "energy_above_hull_meV_per_atom": 28, "magnetic_order_without_4f_moments": "none"}, "run_times": {"this_property": ["Our DFT code, r²SCAN+rVV10 single point with Bader charges (12 atoms, 256 k-points): 20 s on 16 vCPUs (AMD EPYC)."]}}